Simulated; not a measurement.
{"film": "Ru", "face": "Ru(10-11)", "precursor": "Ru(Me-amd)2(CO)2", "co_reactants": ["O3", "H2"], "abbreviations": {"HMe-amd": "N,N'-dimethylacetamidine, C4H10N2", "Me-amd": "N,N'-dimethylacetamidinate, C4H9N2"}, "about": "A calculated cycle of thermal atomic layer deposition (ALD), in growth on one face of the film itself, so it says nothing of nucleation on another material. Its values are calculated, and use a measurement only where they say so. The precursor and the process may never have been tried, and volatility wasn't calculated. * marks an adsorbed species, (g) a gas and (s) a solid. Formulas show which atoms are joined, and no multiple bonds.", "caveat": "In rev-vdW-DF2's tests of this slab with Cl, CO and an adatom, a finer k-mesh than the energies' moved an energy of adsorption by up to 0.02 eV (1.0%), a wider cell (where the site was the same) by 0.008 eV (0.4%), and more held layers by 0.09 eV (4.8%), where the percentages are of those energies' mean size.", "series": ["Thermal ALD on Ru(10-11) with O3 and then H2, in which the metal's precursor changes", "Thermal ALD on Ru(10-11) from Ru(Me-amd)2(CO)2, in which the co-reactant changes", "Thermal ALD from Ru(Me-amd)2(CO)2 and O3 and then H2, in which the film or its face changes"], "conditions": "Ru(Me-amd)2(CO)2 at 10 Pa for 2 s, then O3 at 100 Pa for 10 s, then H2 at 100 Pa for 10 s, each followed by 5 s in vacuum.", "method": {"slab": "The slab was cut from the crystal at rev-vdW-DF2's lattice (a = 2.711, c = 4.276 Å), and is 6.5 Å thick, with its lowest 50% of atoms held. In rev-vdW-DF2 its surface energy is 10% above that of the lowest face that was tried, (0001).", "dft": "Plane-wave PAW DFT in our DFT code. Each adsorbed fragment and each step was calculated alone on a slab about 11 to 14 Å wide. Learned potentials proposed poses and paths, and rev-vdW-DF2 gave the structures and the adsorbates' harmonic vibrations. r²SCAN+rVV10, optB88-vdW and RPBE are single points on those. optB88-vdW is close kin to rev-vdW-DF2, so their agreement shows little. RPBE has no dispersion, and can leave a molecule unbound on those structures, which acts as a false barrier to its landing, so its kinetics means little for bulky precursors.", "network": "The steps were listed by rule: the loss of each ligand, the scissions of small fragments, chosen transfers of H and of ligands, and the ways to volatile products. A step outside that list may be faster. A metal complex or silane that any of our cycles doses is taken only in the pose in which it lands, even where a step makes it on the face. Some have a form that is lower by 0.2 to about 2 eV, so such a step can be far too slow. A larger ligand breaks down only by the one or two routes that a rough search with the learned potential PET-MAD found easiest, and takes H in one order. That choice matters: for one Ru precursor, adding other cycles' carbon fragments cut the growth 7 to 600 times, and the precursor's own deposition thousands of times.", "rates": "Harmonic transition-state theory, on the adsorbates' own modes less a saddle's lowest, with those under 50 cm⁻¹ raised to that, and ideal gases with their full entropy. There's no tunnelling, and equivalent paths count once. Diffusion and a molecule's landing in its adsorbed state are assumed to have no barrier. An atom joins or leaves a solid, with no barrier, as a bare adatom. On a flat face a lone one usually lies well above the solid, so the last ligand may leave more easily at a real step or island. A metal atom can also do so with one of the face's O, as at a kink, and in a further run with one halogen. Either can give etching, which may or may not be real. Where DFT's layers of a compound film's own elements, or of Al or Zn, gather into islands, atoms also pass straight between those and the solids, which can speed etching as well as growth, though a step's values are a lone adatom's. Other atoms first have to leave theirs.", "simulation": "Our own mean-field rate equations, with 15 sites a nm² and nothing fitted to measurements, ran from the clean face for up to 100 cycles. Residues can go on building up for thousands, so even a growth that isn't marked as still changing may later fall, or stop. By-products never return, one with a metal, Si or B but no C or H leaves no faster than its vapour pressure in that functional allows (where it isn't also a reactant, and the calculated solids and 100 Pa of O2 can make it up; RPBE's is often many powers of ten above the others', and can give false etching), and the face keeps its structure. In a cycle, residues stay on top and block the face, and a solid that their chemical potentials favour is only noted. The precursor was also run by itself, on the steps that all its cycles on this face share, and once more with its metal's carbides, nitrides, oxides and phosphides free to grow and one atomic layer of the film within reach. Any carbon of its own can also become graphite, with no barrier, in a third such run, and in no other. In those three its own O, and its N except on a nitride, are crowded as its other fragments are. No other solid has a surface of its own, so the model can miss the growth of an oxide that ends a real window. The cycles ended sooner only where they repeated exactly, or were very slow to integrate. Any others are marked as still changing if their deposit varied by over 5% plus 0.005 atoms a nm² in the last 30, unless they swing. A swing's mean can depend on the time steps. Bare foreign adatoms that are under 1e-20 a site name no solid, unless the face also holds islands of them, or bare carbon chains.", "crowding": "A fragment's binding weakens as in DFT's layers of it, or of one with the same two or more atoms other than H, and steeply beyond the densest, which a small cell can make too sharp for a large ligand. Any other, and NH3, is raised by the layer's spreading pressure times its van der Waals footprint, and if it's volatile by at most its binding. Any attraction in DFT's layers is left out, unless single atoms gather into islands. A gas with a calculated vapour pressure counts as volatile above 1e-4 Pa, a sharp switch that can itself start or stop the growth. Only this cycle's own layers lend their curves, so another cycle on this face may crowd the same fragment differently. A molecule that may lie on top of the layer takes almost no room, so one that evaporates slowly can pile up past a layer. A metal complex's saddle is raised as its reactants are, and any other by the mean of its two sides. There are no hydrogen bonds between unlike species, so NH3 and H2O are hindered too much. In 5678 of our rev-vdW-DF2 calculations of a fragment or a saddle in a layer of another, made after this rule was chosen, the mean rise was 0.52 eV, and 0.80 eV by this rule, whose mean error was 0.50 eV (77% of the rises' mean size). 40% of those layers were of O, CO, Cl or F, and 75% on pure metals. A full layer can jam, since a step's products need their whole size in it, which can give a false lack of growth. Growth can be very sensitive to those sizes: making one residue 7% smaller cut one cycle's a hundredfold, and giving fragments that differ only in H their own sizes, in place of one, moved some onsets by over 200 K, in several functionals alike. The model also assumes that H crowds only H, that bare metal atoms crowd only each other, that a co-reactant's own O, N, halogen, Si, B, Al or Zn species crowd only each other (but for O beside a halide or oxide precursor), and that all the rest crowd each other. In DFT's layers those groups do crowd each other. The assumption stands in for a real layer's defects and for reactions on top of it, so the groups' amounts can add up to more than a real face holds. One further run has a single group. Where a layer was calculated in two cells, and its lone fragment binds more strongly in the wider one than in the narrower, that gain is left out, as is any smaller repulsion. Here an adsorbed metal atom with two or more O and nothing else is crowded as those O are, since by its footprint it would take the place of a layer of O. DFT's few cells of such oxides among O crowd them less than that, so their escape may be underestimated."}, "checks_against_measurements": ["This model missed our pass mark against published processes (70% of each outcome right, and temperatures within 50 K, better than guessing their median and 75% in order). So did an earlier version, whose cases guided its changes. It ran at its own doses, on flat faces, and is fitted to no case, but wasn't built blind to any. Growth counted, self-limited or not, at any temperature that the paper tried, unless one foreign solid stayed favoured. The figures are rev-vdW-DF2's. Its new cases are too few for a pass. Of 6 processes that grew the metal, it grew it in 3, but all of those are just old cases with one more dose. In 6 that grew an oxide or a nitride, it grew no metal, but nothing else either. For 7 precursors, its temperatures of decomposition were a mean 219 K from the published ones (42% of the absolute temperature; +162 K with its sign), or 120 K (23%; +40 K) if their carbon can become graphite, against 85 K for guessing their median. Many of the published ones are only upper bounds, and one is disputed. On the old cases, which are no test of the changes, it grew the metal in 19 of the 24 that did (RPBE in 4, and rev-vdW-DF2 in 2 if every adsorbate crowds every other), and wrongly in 3 of the 11 that didn't. It was off by 78 K (16%; +58 K) in 18 lowest reported temperatures of growth, against 47 K for guessing, and by 267 K (50%; +255 K) in 8 of decomposition, or 126 K (24%; +37 K) with graphite, against 86 K. Temperatures outside 50 to 650 °C count as those ends, and without graphite 9 of the 15 precursors didn't decompose below 650 °C. Most of the processes that grew the metal burn the ligands of Ru, Rh or Ir, and none confirms the model's growth from a chloride, or of a silicide or an aluminide.", "The model also missed our pass mark on published processes for Co, Cu, Ni, Pt, W and four nitrides, with no silicide or aluminide among them. They were listed beforehand, but the model was then changed after runs on closely related cycles, and a few weren't calculated. In rev-vdW-DF2 it grew the metal in 13 of 15 that did (7 if every adsorbate crowds every other, and 4 in RPBE), though two of those were only a Cu precursor's own decomposition. The count stayed at 13 until more of nitrogen's steps were added, which made it 14, but that came after these results had been seen, so the gain is no test. It grew the metal in just 2 of 12 more that had been set aside as poorer tests. It grew a conducting nitride in 2 of 10 that did, and only from 450 °C. Of 28 that gave an oxide, another nitride or nothing, it wrongly grew the conductor in 11 (4 with that crowding), and nothing in 14. With O₂ or O₃ as the only co-reactant, all 12 processes of Co, Cu, Ni and W really gave oxides, but it gave the metal in 7. It was off by a mean 122 K (23% of the absolute temperature; +89 K with its sign) in 11 lowest reported temperatures of growth, most of all on the nitrides, against 79 K for guessing their median. In 11 temperatures of decomposition, many only bounds and none on Cu or Ni, it was off by 264 K (51%; +264 K), or 135 K (26%; +84 K) with graphite, against 66 K. Those figures count as 650 °C the 2 that didn't grow below that, and the 7 that didn't decompose (1 with graphite).", "Against the tabulated enthalpies of 26 whole reactions of 12 precursors (halides, carbonyls and RuO₄), for each molecule of precursor, the mean absolute error was 1.57 eV (47% of the mean size) in rev-vdW-DF2, 1.59 (47%) in r²SCAN+rVV10, 1.94 (57%) in optB88-vdW and 1.76 (52%) in RPBE. Every one was too far uphill in every method, so the methods' spread doesn't show this error. VASP repeated three of them in all but RPBE, and was a further 0.05 to 0.36 eV uphill (2% to 13% of the error). In rev-vdW-DF2, 93 differences between them of over 0.3 eV (5.1 on average) were 15% off, and 95% had the right sign. So rev-vdW-DF2 missed our pass mark (0.5 eV and 15%). For 3 that burn two precursors' ligands, the mean absolute error was 5.53 eV (8.9% of the mean size) in rev-vdW-DF2, 4.46 (7.1%) in r²SCAN+rVV10, 5.67 (9.1%) in optB88-vdW and 4.88 (7.8%) in RPBE. So rev-vdW-DF2 missed our pass mark (the same).", "Against 15 barriers of small molecules on Ru, Rh, Ir and NiAl, derived from measurements (three are those of functionals that match molecular beams, one of them RPBE), the mean absolute error was 0.41 eV (46% of the mean size) in rev-vdW-DF2, 0.50 (55%) in r²SCAN+rVV10, 0.35 (39%) in optB88-vdW and 0.16 (18%) in RPBE. On average rev-vdW-DF2 put the 7 from the gas 0.56 eV (77%) too low, the 5 splittings on the surface 0.29 eV (31%) too low and the 3 recombinations 0.28 eV (22%) too high. In rev-vdW-DF2, 29 differences between them of over 0.2 eV (0.87 on average) were 58% off, and 86% had the right sign. So rev-vdW-DF2 missed our pass mark (0.2 eV and 25%, with differences under 50% off and 85% right in sign). RPBE met it. Trends between faces are barely tested. No measured case had a halogen, a precursor or a large ligand, or was on Mo or a silicide.", "Against 9 binding energies of H, O and small molecules on Ru, Rh and Ir, derived from measurements, the mean absolute error was 0.33 eV (29% of the mean size) in rev-vdW-DF2, 0.49 (43%) in r²SCAN+rVV10, 0.33 (29%) in optB88-vdW and 0.29 (25%) in RPBE. In rev-vdW-DF2, all of them were too strong. RPBE's error is mostly that of NH₃ and two alkanes, which it binds too weakly or not at all. In rev-vdW-DF2, 7 differences between them of over 0.2 eV (0.61 on average) were 25% off, and 100% had the right sign. So rev-vdW-DF2 missed our pass mark (0.2 eV and 25%, with differences under 50% off and 85% right in sign). Trends between faces are barely tested. No measured case had a halogen, a precursor or a large ligand, or was on Mo or a compound."], "this_network": {"fragments": 101, "steps": {"with a saddle": 190, "with no saddle on their lowest proposed path": 4, "with an estimated top": 2, "left out for want of a value": 1}, "layers": 17, "left_out": ["Ru(Me-amd)2* + O* → Ru(Me-amd)* + CH3NC(CH3)(O)NCH3*"]}, "how_steps_are_given": "Each functional's list is the reaction energy and the barrier (electronic, in eV), and log10 of the rate constant per second at 200, 300 and 400 °C. All are for the bare face, and count from reactants that lie apart, so crowding changes them. A rate is the constant times each reactant's coverage, and a landing's is for one site at its dose's pressure. The bonds and the prefactor are rev-vdW-DF2's, and the prefactor goes with the electronic barrier at 300 °C. The lists of fastest steps rank only scissions, chosen transfers and desorption, and not additions or most other reverse steps, which may be faster.", "cycle": {"simulation": "rev-vdW-DF2's at 275 °C", "outcome": "self-limited growth", "its last cycle's balance for each Ru atom, to two figures, without traces but with side reactions, which an endless supply of gas can make huge": "Ru(Me-amd)2(CO)2(g) + 4.9e+06 O3(g) → Ru(s) + 4.3 CO2(g) + 4 HCN(g) + 1.7 CO(g) + 3.7 H2(g) + 7.3e+06 O2(g) + 3.3 H2O(g)", "route": "One closed route along that cycle's net flows, for one unit of Ru. Others run beside it, so its net reaction needn't be the balance. On balance this route takes up no H2.", "net": {"reaction": "Ru(Me-amd)2(CO)2(g) + 17/3 O3(g) → Ru(s) + 6 CO2(g) + 4 HCN(g) + 7 H2O(g)", "electronic energy, and free energy at 200, 300 and 400 °C with each gas at 1 bar, in eV": {"rev-vdW-DF2": [-37.07, -44.33, -45.79, -47.24], "r²SCAN+rVV10": [-39.09, -46.35, -47.81, -49.26], "optB88-vdW": [-37.33, -44.59, -46.05, -47.5], "RPBE": [-38.85, -46.11, -47.57, -49.02]}, "agreement": "The functionals agree on the sign at 300 °C, where they differ by up to 2.02 eV, or 4% of its mean size.", "by_other_methods": {"about": "Enthalpy at 298 K, partly from measurement. The gases and the solid's free atoms are in each method, in Gaussians, with rev-vdW-DF2's vibrations. The atoms condense by their elements' measured enthalpies of sublimation (CRC Handbook, 2000), and a compound forms from its elements in rev-vdW-DF2. It has no spin–orbit coupling, whose lowering of a heavy atom would put deposition further downhill. No rate or simulation uses it. Against the tabulated enthalpies of 12 reductions of gaseous halides and oxides by H₂, the mean absolute error was 0.46 eV (20% of the mean size) in ωB97M-V, 0.55 (23%) in ωB97M(2) and 0.35 (15%) in CCSD(T). So ωB97M-V missed our pass mark (0.5 eV and 15%). On the 26 reactions by which the slabs' methods were checked, the mean absolute error was 0.72 eV (21% of the mean size) in ωB97M-V, 0.85 (25%) in ωB97M(2) and 0.32 (9.4%) in CCSD(T). On the 3 that burn ligands, the mean absolute error was 1.68 eV (2.7% of the mean size) in ωB97M-V, 1.68 (2.7%) in ωB97M(2) and 0.32 (2.1%) in CCSD(T) (on the 1 that gave a value). No scored case had Rh or Ir.", "enthalpy_at_25_°C_eV": {"CCSD(T)": -42.55, "ωB97M-V": -43.73, "ωB97M(2)": -43.12}}}, "doses": [{"dose": "Ru(Me-amd)2(CO)2", "sum": "Ru(Me-amd)2(CO)2(g) → Ru(s) + 4 HCN(g) + 2 CCO* + 7 H2(g) + 2 C*", "steps": [{"step": "Ru(Me-amd)2(CO)2(g) → Ru(Me-amd)2(CO)2*", "rev-vdW-DF2": [-5.37, 0.0, 3.6, 3.6, 3.6], "r²SCAN+rVV10": [-6.16, 0.0, 3.6, 3.6, 3.6], "optB88-vdW": [-5.21, 0.0, 3.6, 3.6, 3.6], "RPBE": [-1.3, 0.0, 3.6, 3.5, 1.8]}, {"step": "Ru(Me-amd)2(CO)2* → Ru(Me-amd)2(CO)* + CO*", "note": "Its lowest proposed path had no saddle. Any further barrier is the height of a pose on that path over the lowest one.", "rev-vdW-DF2": [-0.94, 0.0, 13.0, 13.1, 13.1], "r²SCAN+rVV10": [-0.96, 0.0, 13.0, 13.1, 13.1], "optB88-vdW": [-0.87, 0.0, 13.0, 13.1, 13.1], "RPBE": [-1.05, 0.0, 13.0, 13.1, 13.1], "log10_prefactor": 13.1}, {"step": "Ru(Me-amd)2(CO)* → Ru(Me-amd)2* + CO*", "rev-vdW-DF2": [-0.59, 0.25, 10.6, 11.1, 11.4], "r²SCAN+rVV10": [-0.57, 0.25, 10.6, 11.1, 11.4], "optB88-vdW": [-0.44, 0.26, 10.6, 11.0, 11.4], "RPBE": [-0.38, 0.22, 10.9, 11.3, 11.6], "bonds_at_the_saddle": "Ru–C 2.80 Å", "log10_prefactor": 13.3}, {"step": "Ru(Me-amd)2* → Ru(CH3NC(CH3)NCH2)(Me-amd)* + H*", "rev-vdW-DF2": [-0.36, 0.68, 7.2, 8.2, 9.0], "r²SCAN+rVV10": [-0.44, 0.68, 7.2, 8.2, 9.0], "optB88-vdW": [-0.24, 0.75, 6.5, 7.6, 8.5], "RPBE": [-0.21, 0.77, 6.2, 7.4, 8.3], "bonds_at_the_saddle": "C–H 1.54 Å", "log10_prefactor": 14.2}, {"step": "Ru(CH3NC(CH3)NCH2)(Me-amd)* → Ru(Me-amd)* + CH3NC(CH3)NCH2*", "rev-vdW-DF2": [0.07, 1.18, 2.1, 4.3, 5.9], "r²SCAN+rVV10": [0.06, 1.28, 1.1, 3.5, 5.2], "optB88-vdW": [0.03, 1.09, 3.1, 5.1, 6.6], "RPBE": [-0.27, 0.91, 5.0, 6.8, 8.0], "bonds_at_the_saddle": "Ru–N 3.27 Å", "log10_prefactor": 14.7}, {"step": "Ru(Me-amd)* → Ru(CH3NC(CH2)NCH3)* + H*", "rev-vdW-DF2": [-0.35, 0.37, 10.3, 10.8, 11.1], "r²SCAN+rVV10": [-0.39, 0.39, 10.1, 10.6, 11.0], "optB88-vdW": [0.43, 9.7, 10.3, 10.7], "RPBE": [-0.34, 0.39, 10.2, 10.7, 11.0], "bonds_at_the_saddle": "C–H 1.45 Å", "log10_prefactor": 14.1}, {"step": "Ru(CH3NC(CH2)NCH3)* → Ru* + CH3NC(CH2)NCH3*", "rev-vdW-DF2": [-0.17, 0.76, 5.3, 6.7, 7.6], "r²SCAN+rVV10": [-0.16, 0.8, 4.8, 6.3, 7.3], "optB88-vdW": [-0.11, 0.8, 4.8, 6.3, 7.3], "RPBE": [-0.09, 0.89, 3.9, 5.5, 6.6], "bonds_at_the_saddle": "Ru–N 2.61 Å", "log10_prefactor": 13.3}, {"step": "CH3NC(CH2)NCH3* → CH3NC(CH2)NCH2* + H*", "rev-vdW-DF2": [-0.21, 0.6, 7.8, 8.7, 9.3], "r²SCAN+rVV10": [-0.27, 0.56, 8.2, 9.0, 9.6], "optB88-vdW": [-0.15, 0.7, 6.7, 7.8, 8.6], "RPBE": [-0.12, 0.73, 6.5, 7.6, 8.4], "bonds_at_the_saddle": "C–H 1.52 Å", "log10_prefactor": 14.0}, {"step": "CH3NC(CH2)NCH2* → CH3NC(CH2)NCH* + H*", "rev-vdW-DF2": [-0.29, 0.47, 9.6, 10.2, 10.7], "r²SCAN+rVV10": [-0.44, 0.42, 10.1, 10.6, 11.0], "optB88-vdW": [-0.18, 0.56, 8.6, 9.4, 10.0], "RPBE": [-0.23, 0.55, 8.6, 9.4, 10.0], "bonds_at_the_saddle": "C–H 1.66 Å", "log10_prefactor": 14.3}, {"step": "CH3NC(CH3)NCH2* → CH3NC(CH3)NCH* + H*", "rev-vdW-DF2": [-0.56, 0.24, 11.1, 11.4, 11.7], "r²SCAN+rVV10": [-0.62, 0.26, 11.0, 11.3, 11.6], "optB88-vdW": [-0.52, 0.27, 10.8, 11.2, 11.5], "RPBE": [-0.54, 0.25, 11.1, 11.4, 11.6], "bonds_at_the_saddle": "C–H 1.56 Å", "log10_prefactor": 13.6}, {"step": "CH3NC(CH2)NCH* → CH3NCCH2* + HCN*", "rev-vdW-DF2": [-0.98, 0.51, 8.6, 9.5, 10.1], "r²SCAN+rVV10": [-0.99, 0.63, 7.4, 8.5, 9.3], "optB88-vdW": [-0.99, 0.51, 8.7, 9.5, 10.2], "RPBE": [-0.98, 0.52, 8.6, 9.5, 10.1], "bonds_at_the_saddle": "N–C 1.83 Å", "log10_prefactor": 14.0}, {"step": "CH3NC(CH3)NCH* → CH3CNCH3* + HCN*", "rev-vdW-DF2": [-0.47, 0.59, 6.9, 7.9, 8.6], "r²SCAN+rVV10": [-0.55, 0.57, 7.1, 8.1, 8.7], "optB88-vdW": [-0.42, 0.65, 6.3, 7.3, 8.1], "RPBE": [-0.24, 0.83, 4.3, 5.7, 6.8], "bonds_at_the_saddle": "N–C 1.92 Å", "log10_prefactor": 13.1}, {"step": "CH3CNCH3* → CH3NCCH2* + H*", "rev-vdW-DF2": [-0.29, 0.42, 9.5, 10.1, 10.5], "r²SCAN+rVV10": [-0.4, 0.39, 9.9, 10.4, 10.8], "optB88-vdW": [-0.2, 0.51, 8.6, 9.3, 9.9], "RPBE": [-0.13, 0.53, 8.4, 9.2, 9.7], "bonds_at_the_saddle": "C–H 1.58 Å", "log10_prefactor": 13.8}, {"step": "CH3NCCH2* → CH3NCCH* + H*", "times": "2", "rev-vdW-DF2": [-0.29, 0.45, 9.8, 10.4, 10.8], "r²SCAN+rVV10": [-0.4, 0.45, 9.8, 10.4, 10.8], "optB88-vdW": [-0.14, 0.56, 8.6, 9.4, 10.0], "RPBE": [-0.2, 0.51, 9.2, 9.9, 10.4], "bonds_at_the_saddle": "C–H 1.57 Å", "log10_prefactor": 14.4}, {"step": "CH3NCCH* → CH2NCCH* + H*", "times": "2", "rev-vdW-DF2": [-0.01, 0.74, 6.0, 7.1, 8.0], "r²SCAN+rVV10": [-0.06, 0.73, 6.1, 7.2, 8.0], "optB88-vdW": [0.05, 0.8, 5.4, 6.6, 7.5], "RPBE": [0.15, 0.87, 4.6, 6.0, 7.0], "bonds_at_the_saddle": "C–H 1.53 Å", "log10_prefactor": 13.6}, {"step": "CH2NCCH* → CHCNCH* + H*", "times": "2", "rev-vdW-DF2": [0.11, 0.74, 7.0, 8.1, 8.9], "r²SCAN+rVV10": [0.0, 0.72, 7.2, 8.3, 9.1], "optB88-vdW": [0.18, 0.77, 6.6, 7.8, 8.6], "RPBE": [0.17, 0.72, 7.1, 8.2, 9.0], "bonds_at_the_saddle": "C–H 1.58 Å", "log10_prefactor": 14.6}, {"step": "CHCNCH* → CHNC* + CH*", "times": "2", "rev-vdW-DF2": [-0.91, 0.69, 6.1, 7.4, 8.2], "r²SCAN+rVV10": [-1.01, 0.7, 6.0, 7.3, 8.2], "optB88-vdW": [-0.78, 0.78, 5.2, 6.6, 7.6], "RPBE": [-0.79, 0.66, 6.4, 7.6, 8.5], "bonds_at_the_saddle": "C–C 1.84 Å", "log10_prefactor": 13.4}, {"step": "CHNC* → CN* + CH*", "times": "2", "rev-vdW-DF2": [-1.52, 0.33, 9.9, 10.5, 10.9], "r²SCAN+rVV10": [-1.68, 0.32, 10.0, 10.6, 11.0], "optB88-vdW": [-1.51, 0.32, 10.0, 10.6, 11.0], "RPBE": [-1.55, 0.3, 10.3, 10.8, 11.2], "bonds_at_the_saddle": "N–C 1.83 Å", "log10_prefactor": 13.4}, {"step": "CH* → C* + H*", "times": "4", "rev-vdW-DF2": [-0.12, 0.9, 5.1, 6.6, 7.6], "r²SCAN+rVV10": [-0.23, 0.88, 5.3, 6.8, 7.8], "optB88-vdW": [-0.03, 1.01, 4.0, 5.7, 6.8], "RPBE": [-0.03, 0.97, 4.4, 6.0, 7.1], "bonds_at_the_saddle": "C–H 1.47 Å", "log10_prefactor": 14.5}, {"step": "CN* + H* → HCN*", "times": "2", "rev-vdW-DF2": [0.34, 0.84, 4.1, 5.6, 6.8], "r²SCAN+rVV10": [0.49, 0.92, 3.2, 5.0, 6.2], "optB88-vdW": [0.28, 0.84, 4.1, 5.7, 6.8], "RPBE": [0.34, 0.85, 4.0, 5.6, 6.7], "bonds_at_the_saddle": "C–H 1.44 Å", "log10_prefactor": 13.0}, {"step": "HCN* → HCN(g)", "times": "4", "rev-vdW-DF2": [2.44, 2.44, -8.7, -4.2, -1.1], "r²SCAN+rVV10": [2.66, 2.66, -11.1, -6.2, -2.8], "optB88-vdW": [2.3, 2.3, -7.2, -3.0, 0.0], "RPBE": [1.6, 1.6, 0.3, 3.2, 5.2], "log10_prefactor": 17.2}, {"step": "CO* + C* → CCO*", "times": "2", "rev-vdW-DF2": [0.98, 1.47, -2.6, 0.1, 2.0], "r²SCAN+rVV10": [1.14, 1.59, -3.9, -0.9, 1.2], "optB88-vdW": [0.84, 1.46, -2.5, 0.2, 2.1], "RPBE": [0.78, 1.37, -1.5, 1.0, 2.8], "bonds_at_the_saddle": "C–C 1.67 Å", "log10_prefactor": 13.0}, {"step": "2 H* → H2*, with no saddle by assumption", "times": "7", "note": "Many starts of H2* fell apart as they relaxed on the learned potential PET-MAD, so the simulation lets it split and rejoin with no saddle, beside any path that has one. DFT didn't test that.", "reaction_energy_eV": {"rev-vdW-DF2": 0.81, "r²SCAN+rVV10": 0.92, "optB88-vdW": 0.74, "RPBE": 0.74}}, {"step": "H2* → H2(g)", "times": "7", "rev-vdW-DF2": [0.53, 0.53, 9.0, 9.9, 10.5], "r²SCAN+rVV10": [0.68, 0.68, 7.4, 8.6, 9.4], "optB88-vdW": [0.47, 0.47, 9.6, 10.4, 10.9], "RPBE": [0.32, 0.32, 11.3, 11.8, 12.1], "log10_prefactor": 14.6}, {"step": "Ru* → Ru(s)", "reaction_energy_eV": {"rev-vdW-DF2": -0.82, "r²SCAN+rVV10": -0.86, "optB88-vdW": -0.75, "RPBE": -0.7}}]}, {"dose": "O3", "sum": "17/3 O3(g) + 2 CCO* + 2 C* → 6 CO2(g) + 7 O*", "steps": [{"step": "O3(g) → 3 O*", "times": "17/3", "note": "No minimum was found for O3*, whose pieces stand for it.", "rev-vdW-DF2": [-10.74, 0.0, 5.1, 5.0, 5.0], "r²SCAN+rVV10": [-11.52, 0.0, 5.1, 5.0, 5.0], "optB88-vdW": [-10.78, 0.0, 5.1, 5.0, 5.0], "RPBE": [-9.54, 0.0, 5.1, 5.0, 5.0]}, {"step": "CCO* → CO* + C*", "times": "2", "rev-vdW-DF2": [-0.98, 0.49, 8.1, 8.9, 9.5], "r²SCAN+rVV10": [-1.14, 0.44, 8.6, 9.3, 9.8], "optB88-vdW": [-0.84, 0.61, 6.8, 7.8, 8.6], "RPBE": [-0.78, 0.59, 7.0, 8.0, 8.7], "bonds_at_the_saddle": "C–C 1.67 Å", "log10_prefactor": 13.2}, {"step": "C* + O* → CO*", "times": "4", "rev-vdW-DF2": [0.78, 2.29, -10.9, -6.7, -3.7], "r²SCAN+rVV10": [0.95, 2.45, -12.6, -8.1, -4.9], "optB88-vdW": [0.69, 2.28, -10.8, -6.6, -3.6], "RPBE": [0.52, 2.25, -10.5, -6.4, -3.4], "bonds_at_the_saddle": "C–O 1.76 Å", "log10_prefactor": 13.4}, {"step": "CO* + O* → CO2*", "times": "6", "rev-vdW-DF2": [1.28, 1.52, -3.3, -0.5, 1.5], "r²SCAN+rVV10": [1.24, 1.58, -4.0, -1.0, 1.0], "optB88-vdW": [1.27, 1.46, -2.7, 0.1, 2.0], "RPBE": [1.4, 1.51, -3.2, -0.4, 1.6], "bonds_at_the_saddle": "C–O 1.68 Å", "log10_prefactor": 12.9}, {"step": "CO2* → CO2(g)", "times": "6", "rev-vdW-DF2": [0.86, 0.86, 7.4, 9.0, 10.1], "r²SCAN+rVV10": [1.14, 1.14, 4.4, 6.5, 8.0], "optB88-vdW": [0.79, 0.79, 8.1, 9.6, 10.6], "RPBE": [-0.15, 0.0, 13.0, 13.1, 13.1], "log10_prefactor": 16.5}]}, {"dose": "H2", "sum": "7 H2(g) + 7 O* → 7 H2O(g)", "steps": [{"step": "H2(g) → H2*", "times": "7", "rev-vdW-DF2": [-0.53, 0.0, 5.8, 5.7, 5.7], "r²SCAN+rVV10": [-0.68, 0.0, 5.8, 5.7, 5.7], "optB88-vdW": [-0.47, 0.0, 5.8, 5.7, 5.7], "RPBE": [-0.32, 0.0, 5.8, 5.7, 5.7]}, {"step": "H2* → 2 H*, with no saddle by assumption", "times": "7", "note": "Many starts of H2* fell apart as they relaxed on the learned potential PET-MAD, so the simulation lets it split and rejoin with no saddle, beside any path that has one. DFT didn't test that.", "reaction_energy_eV": {"rev-vdW-DF2": -0.81, "r²SCAN+rVV10": -0.92, "optB88-vdW": -0.74, "RPBE": -0.74}}, {"step": "H* + O* → OH*", "times": "14", "rev-vdW-DF2": [0.59, 1.33, -0.3, 2.1, 3.8], "r²SCAN+rVV10": [0.61, 1.43, -1.4, 1.2, 3.0], "optB88-vdW": [0.55, 1.32, -0.2, 2.1, 3.8], "RPBE": [0.6, 1.34, -0.4, 2.0, 3.7], "bonds_at_the_saddle": "O–H 1.35 Å", "log10_prefactor": 13.8}, {"step": "2 OH* → H2O* + O*", "times": "7", "rev-vdW-DF2": [0.23, 0.61, 6.4, 7.5, 8.3], "r²SCAN+rVV10": [0.36, 0.72, 5.2, 6.5, 7.4], "optB88-vdW": [0.21, 0.56, 6.9, 7.9, 8.6], "RPBE": [-0.07, 0.46, 8.0, 8.8, 9.4], "bonds_at_the_saddle": "O–H 1.05 Å, H–O 1.48 Å", "log10_prefactor": 12.8}, {"step": "H2O* → H2O(g)", "times": "7", "rev-vdW-DF2": [0.65, 0.65, 8.6, 9.6, 10.3], "r²SCAN+rVV10": [0.78, 0.78, 7.3, 8.5, 9.4], "optB88-vdW": [0.66, 0.66, 8.5, 9.6, 10.2], "RPBE": [0.26, 0.26, 12.8, 13.1, 13.1], "log10_prefactor": 15.4}]}]}, "competing_reactions": {"fastest_steps_of_each_reactant_and_ligand": {"Ru(Me-amd)2(CO)2*": [{"step": "Ru(Me-amd)2(CO)2* → Ru(Me-amd)2(CO)* + CO*", "values": "as above"}, {"step": "Ru(Me-amd)2(CO)2* → Ru(CH3NC(CH2)NCH3)(Me-amd)(CO)2* + H*", "rev-vdW-DF2": [-0.53, 11.3, 11.6, 11.9], "r²SCAN+rVV10": [-0.73, 0.27, 11.7, 12.0, 12.2], "optB88-vdW": [-0.32, 0.41, 10.2, 10.7, 11.1], "RPBE": [-0.1, 0.39, 10.4, 10.9, 11.3], "bonds_at_the_saddle": "C–H 1.40 Å", "log10_prefactor": 14.4}, {"step": "Ru(Me-amd)2(CO)2* → Ru(Me-amd)(CO)2* + Me-amd*", "rev-vdW-DF2": [-1.23, 0.22, 11.0, 11.4, 11.7], "r²SCAN+rVV10": [-1.27, 0.21, 11.2, 11.5, 11.8], "optB88-vdW": [-1.12, 0.23, 11.0, 11.4, 11.7], "RPBE": [-1.43, 0.18, 11.5, 11.8, 12.0], "bonds_at_the_saddle": "Ru–N 2.71 Å", "log10_prefactor": 13.4}, {"step": "Ru(Me-amd)2(CO)2* → Ru(Me-amd)2(CO)2(g)", "rev-vdW-DF2": [5.37, 5.37, -32.7, -22.6, -15.6], "r²SCAN+rVV10": [6.16, 6.16, -41.1, -29.6, -21.5], "optB88-vdW": [5.21, 5.21, -31.0, -21.2, -14.4], "RPBE": [1.3, 1.3, 10.7, 13.1, 13.1], "log10_prefactor": 24.6}], "H2*": [{"step": "H2* → 2 H*", "rev-vdW-DF2": [-0.81, 0.03, 13.0, 13.1, 13.1], "r²SCAN+rVV10": [-0.92, 0.02, 13.0, 13.1, 13.1], "optB88-vdW": [-0.74, 0.05, 12.9, 12.9, 12.9], "RPBE": [-0.74, 0.04, 13.0, 13.0, 13.0], "bonds_at_the_saddle": "H–H 1.07 Å", "log10_prefactor": 13.3}, {"step": "H2* → H2(g)", "values": "as above"}], "Me-amd*": [{"step": "Me-amd* → CH3NC(CH2)NCH3* + H*", "rev-vdW-DF2": [-0.18, 0.63, 7.6, 8.5, 9.1], "r²SCAN+rVV10": [-0.24, 0.64, 7.5, 8.4, 9.1], "optB88-vdW": [-0.06, 0.76, 6.3, 7.4, 8.2], "RPBE": [0.03, 0.82, 5.6, 6.9, 7.8], "bonds_at_the_saddle": "C–H 1.42 Å", "log10_prefactor": 14.1}, {"step": "Me-amd* → CH3NC(CH3)NCH2* + H*", "rev-vdW-DF2": [-0.33, 0.66, 7.1, 8.1, 8.8], "r²SCAN+rVV10": [-0.37, 0.66, 7.1, 8.1, 8.8], "optB88-vdW": [-0.25, 0.76, 6.0, 7.2, 8.1], "RPBE": [-0.38, 0.79, 5.7, 6.9, 7.8], "bonds_at_the_saddle": "C–H 1.46 Å", "log10_prefactor": 13.9}, {"step": "Me-amd* + O* → CH3NC(CH2)NCH3* + OH*", "rev-vdW-DF2": [0.41, 1.31, -0.3, 1.9, 3.5], "r²SCAN+rVV10": [0.37, 1.31, -0.3, 1.9, 3.5], "optB88-vdW": [0.49, 1.28, 0.0, 2.2, 3.7], "RPBE": [0.63, 1.45, -1.9, 0.6, 2.4], "bonds_at_the_saddle": "C–H 1.52 Å, H–O 1.14 Å", "log10_prefactor": 13.4}], "CO*": [{"step": "CO* → C* + O*", "rev-vdW-DF2": [-0.78, 1.51, -3.3, -0.5, 1.4], "r²SCAN+rVV10": [-0.95, 1.5, -3.2, -0.5, 1.4], "optB88-vdW": [-0.69, 1.59, -4.1, -1.3, 0.8], "RPBE": [-0.52, 1.73, -5.6, -2.5, -0.3], "bonds_at_the_saddle": "C–O 1.76 Å", "log10_prefactor": 12.7}, {"step": "CO* → CO(g)", "rev-vdW-DF2": [2.19, 2.19, -6.9, -2.9, -0.2], "r²SCAN+rVV10": [2.37, 2.37, -8.8, -4.5, -1.5], "optB88-vdW": [2.07, 2.07, -5.6, -1.8, 0.7], "RPBE": [1.63, 1.63, -0.9, 2.0, 4.0], "log10_prefactor": 16.3}]}, "the_precursor_alone": {"about": "One dose and purge of the precursor on the clean face at 400 °C, in rev-vdW-DF2's simulation.", "gases_given_off_less_taken_up_per_nm2": {"H2(g)": 23, "HCN(g)": 13, "CO(g)": 6.7, "Ru(Me-amd)2(CO)2(g)": -3.3}, "left_on_each_nm2": {"C2*": 6.0, "C*": 1.3, "CHC*": 0.058}, "one_of_its_routes": "Ru(Me-amd)2(CO)2(g) → Ru(s) + 4 HCN(g) + 2 CO(g) + 7 H2(g) + 2 C2*", "steps": [{"step": "Ru(Me-amd)2(CO)2(g) → Ru(Me-amd)2(CO)2*", "values": "as above"}, {"step": "Ru(Me-amd)2(CO)2* → Ru(Me-amd)2(CO)* + CO*", "values": "as above"}, {"step": "Ru(Me-amd)2(CO)* → Ru(Me-amd)2* + CO*", "values": "as above"}, {"step": "Ru(Me-amd)2* → Ru(CH3NC(CH3)NCH2)(Me-amd)* + H*", "values": "as above"}, {"step": "Ru(CH3NC(CH3)NCH2)(Me-amd)* → Ru(Me-amd)* + CH3NC(CH3)NCH2*", "values": "as above"}, {"step": "Ru(Me-amd)* → Ru(CH3NC(CH2)NCH3)* + H*", "values": "as above"}, {"step": "Ru(CH3NC(CH2)NCH3)* → Ru* + CH3NC(CH2)NCH3*", "values": "as above"}, {"step": "CH3NC(CH2)NCH3* → CH3NC(CH2)NCH2* + H*", "values": "as above"}, {"step": "CH3NC(CH2)NCH2* → CH3NC(CH2)NCH* + H*", "values": "as above"}, {"step": "CH3NC(CH3)NCH2* → CH3NC(CH3)NCH* + H*", "values": "as above"}, {"step": "CH3NC(CH2)NCH* → CH3NCCH2* + HCN*", "values": "as above"}, {"step": "CH3NC(CH3)NCH* → CH3CNCH3* + HCN*", "values": "as above"}, {"step": "CH3CNCH3* → CH3NCCH2* + H*", "values": "as above"}, {"step": "CH3NCCH2* → CH3NCCH* + H*", "times": "2", "values": "as above"}, {"step": "CH3NCCH* → CH2NCCH* + H*", "times": "2", "values": "as above"}, {"step": "CH2NCCH* → CHCNCH* + H*", "times": "2", "values": "as above"}, {"step": "CHCNCH* → CHNC* + CH*", "times": "2", "values": "as above"}, {"step": "CHNC* → CN* + CH*", "times": "2", "values": "as above"}, {"step": "CO* → CO(g)", "times": "2", "values": "as above"}, {"step": "CH* → C* + H*", "times": "2", "values": "as above"}, {"step": "CH* + C* → CHC*", "times": "2", "rev-vdW-DF2": [1.05, 1.58, -3.8, -0.8, 1.3], "r²SCAN+rVV10": [1.2, 1.72, -5.2, -2.0, 0.2], "optB88-vdW": [0.97, 1.55, -3.5, -0.6, 1.4], "RPBE": [0.96, 1.52, -3.1, -0.3, 1.7], "bonds_at_the_saddle": "C–C 1.92 Å", "log10_prefactor": 13.1}, {"step": "CHC* → C2* + H*", "times": "2", "rev-vdW-DF2": [0.4, 1.44, -0.4, 2.0, 3.7], "r²SCAN+rVV10": [1.44, -0.4, 2.0, 3.7], "optB88-vdW": [0.47, 1.51, -1.2, 1.3, 3.1], "RPBE": [0.49, 1.49, -1.0, 1.5, 3.3], "bonds_at_the_saddle": "C–H 1.46 Å", "log10_prefactor": 14.6}, {"step": "CN* + H* → HCN*", "times": "2", "values": "as above"}, {"step": "HCN* → HCN(g)", "times": "4", "values": "as above"}, {"step": "2 H* → H2*, with no saddle by assumption", "times": "7", "values": "as above"}, {"step": "H2* → H2(g)", "times": "7", "values": "as above"}, {"step": "Ru* → Ru(s)", "values": "as above"}]}, "by_thermodynamics": {"about": "Each reactant's most favourable overall reaction by itself or with the film, whatever its rate, among the calculated solids and this network's gases, by rev-vdW-DF2's free energy at 300 °C.", "Ru(Me-amd)2(CO)2": {"reaction": "Ru(Me-amd)2(CO)2(g) → Ru(s) + 9/2 C(s) + CO2(g) + 2 N2(g) + 9/2 CH4(g)", "electronic energy, and free energy at 200, 300 and 400 °C with each gas at 1 bar, in eV": {"rev-vdW-DF2": [-3.36, -7.7, -8.5, -9.28], "r²SCAN+rVV10": [-3.4, -7.74, -8.54, -9.33], "optB88-vdW": [-3.38, -7.72, -8.52, -9.3], "RPBE": [-4.24, -8.58, -9.38, -10.17]}, "agreement": "The functionals agree on the sign at 300 °C, where they differ by up to 0.88 eV, or 10% of its mean size."}, "O3": {"reaction": "3/2 Ru(s) + O3(g) → 3/2 RuO2(s)", "electronic energy, and free energy at 200, 300 and 400 °C with each gas at 1 bar, in eV": {"rev-vdW-DF2": [-6.59, -5.51, -5.3, -5.09], "r²SCAN+rVV10": [-7.4, -6.32, -6.11, -5.9], "optB88-vdW": [-7.05, -5.96, -5.75, -5.54], "RPBE": [-5.23, -4.15, -3.94, -3.73]}, "agreement": "The functionals agree on the sign at 300 °C, where they differ by up to 2.17 eV, or 41% of its mean size."}, "H2": "none"}, "decomposition_in_the_gas": {"method": "Single points in Gaussian bases in our DFT code, on PBE0-D3(BJ) structures, for the single steps that a search with the learned potential OrbMol-v2 found likeliest. Saddles have transition-state theory's rates, and bonds that break without one a ceiling, from rejoining at every collision. The rates are for 10 Pa of the vapour in 100 Pa of N2, and are forward ones alone, so less is lost where the products rejoin. Surfaces, chains and routes of several steps aren't counted, and can be far faster. Against 5 measured rates of silanes' and aluminium alkyls' eliminations at high pressure, the rates were off by a mean factor of 18.1 in ωB97M-V, 19.8 in PBE0-D3(BJ) and 86.0 in r²SCAN-D4. As free-energy barriers, in ωB97M-V, 8 differences between them of over 0.2 eV (0.68 on average) were 29% off, and 100% had the right sign. So ωB97M-V missed our pass mark (tenfold, with differences under 50% off and 85% right in sign). No transition metal's rate was checked, nor the slowing at low pressure. These rates aren't in the simulation.", "Ru(Me-amd)2(CO)2": {"fastest_at_400_°C": "Ru(Me-amd)2(CO)2 → Ru(Me-amd)2(CO) + CO", "log10 of a ceiling on the calculated channels' forward rate per second at 200, 300 and 400 °C": {"ωB97M-V": [0.5, 3.6, 5.7], "PBE0-D3(BJ)": [-1.7, 1.6, 4.0], "r²SCAN-D4": [-1.7, 2.1, 3.8], "ωB97M(2)": [-1.5, 2.0, 4.4], "CCSD(T)": [-0.5, 2.7, 5.0]}}, "O3": {"fastest_at_400_°C": "O3 → O2 + O", "log10 of a ceiling on the calculated channels' forward rate per second at 200, 300 and 400 °C": {"ωB97M-V": [0.5, 1.8, 2.7], "PBE0-D3(BJ)": [0.5, 1.8, 2.7], "r²SCAN-D4": [-1.4, 0.2, 1.4], "ωB97M(2)": [0.3, 1.6, 2.5], "CCSD(T)": [-1.6, 0.1, 1.3]}}, "H2": {"fastest_at_400_°C": "H2 → 2 H", "log10 of a ceiling on the calculated channels' forward rate per second at 200, 300 and 400 °C": {"ωB97M-V": [-39.8, -31.6, -25.8], "PBE0-D3(BJ)": [-38.0, -30.1, -24.5], "r²SCAN-D4": [-39.4, -31.3, -25.6], "ωB97M(2)": [-39.8, -31.6, -25.8], "CCSD(T)": [-40.2, -31.9, -26.1]}}}}, "simulated_growth": {"about": "Simulated every 25 °C. Growth is the metal's atoms a nm² in the last cycle, and counts from 0.15. It's unlimited, as in chemical vapour deposition, if it's over 30 or if a dose of the precursor by itself still deposits over a quarter as much after 200 to 1,900 s of it, on the shared steps, which lack any traps or routes that this cycle's add. That deposit may then still be changing, by tenfold or more. What one reactant deposits otherwise is named at about that share, and etching is a net loss of the metal. Such rates assume an endless supply of gas. Self-limited growth needn't be saturated, since the cycle may clear the residues that stop a reactant by itself. A window is where growth is self-limited, the metal's share of the deposit is within 9 at.% of the film's, the precursor doesn't go on depositing with its residues, and no foreign solid is named. One is named only if it's favoured at the end of every dose (in unlimited growth, of the precursor's), among the elements and the incomplete set of compounds, nearly all binary, that were calculated. The face also has to hold over one atom a nm² of each of its foreign elements, even if only in whole ligands, so a solid may be favoured within a window too. Of several, the one that gains most for each of its atoms is named, though another may be more stable. All four functionals put every checked deposition from a halide, a carbonyl or RuO4 too far uphill, by about half of its enthalpy's mean size, so a lack of growth, or etching, may be false even where they agree.", "doubt": "As the precursor lands, a ligand already lets go of much of its hold on the metal, so its binding includes that, and its first barriers aren't those of the whole molecule. Whether a search finds such a form is partly chance, and can make similar precursors' binding differ by over 2 eV. The precursor's carbon has no sink in the model's main runs, so any that stays shuts the face, and limits the growth by assumption. A lack of deposition by the precursor alone, or a window's upper end, is therefore no sign that it's stable. In the other limit, if its carbon can also become graphite with no barrier, which may be too easy, the precursor alone first goes on depositing at 125 °C in rev-vdW-DF2. Only bare C atoms and chains become graphite, so any other fragments can jam the face, and delay that by over 100 K. RuO3 leaves as fast as its vapour pressure in the model allows at 650 °C in r²SCAN+rVV10. That rate is an upper bound, and the pressure can be several powers of ten off, so any etching, onset or end of growth there is unsure. Up to 400 °C the film is etched as RuO4 in only some functionals (375 to 400 °C in RPBE), so that may be their error. Near or below the simulated amounts of O*, DFT's layers rebuild the face or react, so their saturation is unsure, and a real face may go on reacting.", "rev-vdW-DF2": {"outcomes": {"50 to 75 °C": "no growth of Ru, with solid C favoured", "100 °C": "self-limited growth, with solid C favoured", "125 to 625 °C": "self-limited growth", "650 °C": "etching"}, "°C": [100, 150, 200, 250, 300, 350, 400], "Ru in a cycle": [0.21, 0.23, 2.9, 3.1, 3.8, 4.0, 3.7], "Ru from the precursor alone, with no sink for its carbon": [0.015, 0, 0, 0, 0, 0, 0], "Ru from the precursor alone, if its residues can form solids, and its carbon graphite, with no barrier": [0.049, 1.7, 23, 120, 560, 2300, 7700], "still_changing_in_the_last_cycle": "125 to 150 °C", "C left in broken ligands by its first dose": [8.9, 9.7, 14, 15, 15, 14, 13], "at_75_°C_where_the_cycles_give_no_growth": {"left_on_each_nm2": {"H*": 6.6, "O*": 6.3, "CN*": 2.7, "CH3NCCH*": 2.4}, "most_limiting_step": "CHCNCH* → CHNC* + CH*, in the dose and purge of O3. Its barrier on the bare face is 0.69 eV. Made ten times faster both ways, it raises the growth a few cycles later from 0.057 to 0.14, the most of 29 tried that pile up no residue. Over the last 20 of 200 more cycles the mean growth is 0.13 with that haste, and 0.054 without."}}, "r²SCAN+rVV10": {"outcomes": {"50 to 100 °C": "no growth of Ru", "125 °C": "self-limited growth, with solid C favoured", "150 to 650 °C": "self-limited growth"}, "°C": [100, 150, 200, 250, 300, 350, 400], "Ru in a cycle": [0.057, 0.21, 0.21, 1.4, 3.2, 3.9, 3.8], "Ru from the precursor alone, with no sink for its carbon": [0, 0.011, 0, 0, 0, 0, 0], "Ru from the precursor alone, if its residues can form solids, and its carbon graphite, with no barrier": [0, 0.053, 2.1, 27, 94, 240, 2000], "still_changing_in_the_last_cycle": "150 °C", "C left in broken ligands by its first dose": [8.9, 8.8, 11, 14, 15, 15, 14], "at_100_°C_where_the_cycles_give_no_growth": {"left_on_each_nm2": {"H*": 11, "CN*": 6.4, "O*": 6.0, "CH3NCCH*": 0.37}, "most_limiting_step": "HCN* → HCN(g), in the dose and purge of H2. Its barrier on the bare face is 2.66 eV. Made ten times faster both ways, it raises the growth a few cycles later from 0.057 to 0.12, the most of 30 tried that pile up no residue. Over the last 20 of 200 more cycles the mean growth is 0.11 with that haste, and 0.056 without."}}, "optB88-vdW": {"outcomes": {"50 to 75 °C": "no growth of Ru", "100 to 625 °C": "self-limited growth", "650 °C": "etching"}, "°C": [100, 150, 200, 250, 300, 350, 400], "Ru in a cycle": [1.2, 0.59, 3.1, 3.4, 4.2, 4.2, 3.9], "Ru from the precursor alone, with no sink for its carbon": [0.012, 0, 0, 0, 0, 0, 0], "Ru from the precursor alone, if its residues can form solids, and its carbon graphite, with no barrier": [0.063, 2.7, 32, 400, 3200, 17000, 55000], "still_changing_in_the_last_cycle": "125 to 150 °C", "C left in broken ligands by its first dose": [9.2, 11, 15, 15, 15, 14, 14], "at_75_°C_where_the_cycles_give_no_growth": {"left_on_each_nm2": {"O*": 6.8, "H*": 4.4, "CH3NCCH*": 3.0, "CHCNCH*": 0.84}, "most_limiting_step": "HCN* → HCN(g), in the dose and purge of Ru(Me-amd)2(CO)2. Its barrier on the bare face is 2.30 eV. Made ten times faster both ways, it raises the growth a few cycles later from 0.031 to 1.5, the most of 29 tried that pile up no residue. Over the last 20 of 200 more cycles the mean growth is 1.5 with that haste, and 0.031 without."}}, "RPBE": {"outcomes": {"50 to 350 °C": "no growth of Ru", "375 to 650 °C": "etching"}, "°C": [100, 150, 200, 250, 300, 350, 400], "Ru in a cycle": [0.017, 0, 0, 0.022, -0.05, -0.13, -0.26], "Ru from the precursor alone, with no sink for its carbon": [0, 0.0063, 0, 0, 0, 0, 0], "Ru from the precursor alone, if its residues can form solids, and its carbon graphite, with no barrier": [0, 0.0067, 0, 0, 0, 0, 0], "earlier_cycles_that_did_grow_where_the_last_doesn't,_if_ten_or_more": {"175 °C": 10}, "C left in broken ligands by its first dose": [4.0, 4.0, 4.7, 4.1, 3.3, 2.6, 1.8], "at_350_°C_where_the_cycles_give_no_growth": {"left_on_each_nm2": {"O*": 3.9, "N*": 0.94}}}, "rev-vdW-DF2, if every adsorbate crowds every other": {"50 to 100 °C": "no growth of Ru, with solid RuO2 favoured", "125 to 225 °C": "no growth of Ru, with solid C favoured", "250 to 625 °C": "self-limited growth", "650 °C": "etching"}}, "one_simulated_cycle": {"about": "Cycle 99 of rev-vdW-DF2's simulation at 275 °C, on each nm². Only the largest amounts are given.", "doses": [{"dose": "Ru(Me-amd)2(CO)2", "gases_given_off_less_taken_up": {"H2(g)": 22, "HCN(g)": 13, "CO(g)": 5.6, "Ru(Me-amd)2(CO)2(g)": -3.3}, "left_after_its_purge": {"CCO*": 3.6, "CHC*": 1.6, "C*": 1.3, "C2*": 1.2, "O*": 0.74, "CH*": 0.15}}, {"dose": "O3", "gases_given_off_less_taken_up": {"O2(g)": 24000000, "O3(g)": -16000000, "CO2(g)": 14, "H2O(g)": 0.89, "H2(g)": 0.0076}, "left_after_its_purge": {"O*": 13}}, {"dose": "H2", "gases_given_off_less_taken_up": {"H2(g)": -10, "H2O(g)": 10}, "left_after_its_purge": {"O*": 3.3}}]}, "simulated_window_up_to_400_°C": {"rev-vdW-DF2": "125 to 400 °C", "r²SCAN+rVV10": "150 to 400 °C", "optB88-vdW": "100 to 400 °C", "RPBE": "none", "agreement": "The functionals disagree on whether there is one.", "rev-vdW-DF2, if every adsorbate crowds every other": "250 to 400 °C", "rev-vdW-DF2, if the steps whose tops weren't found have no barrier": "125 to 400 °C", "what the precursor's own deposition leaves of each window if its carbon can also become graphite with no barrier": {"rev-vdW-DF2": "none", "r²SCAN+rVV10": "150 °C", "optB88-vdW": "100 °C"}, "caveat": "Within rev-vdW-DF2's window, a long dose of the precursor by itself favours solid C. It might go on decomposing on that solid, which the model can't show, so a real window may end far lower.", "solids_within_a_cycle": "At 275 °C rev-vdW-DF2 favours solid C after Ru(Me-amd)2(CO)2, by 0.75 eV an atom; and RuO2 after O3, by 0.73 eV an atom. The model keeps such atoms on top, for another dose to remove, so a real film may be less pure, or that solid.", "self-limited growth, without the window's other conditions": {"rev-vdW-DF2": "100 to 400 °C", "r²SCAN+rVV10": "125 to 400 °C", "optB88-vdW": "100 to 400 °C", "RPBE": "none"}}}